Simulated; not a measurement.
{"formula": "Ca2BeSi2O7", "space_group": "P-42_1m", "property": "electronic permittivity and Born charges", "method": {"name": "HSE06 perturbation theory, with the ions held, on the structure from r²SCAN", "program": "dft", "known_error": "In our tests of HSE06 on 19 crystals without moments, the electronic permittivity was typically 2% from the measured one, and at worst 35% too low."}, "notes": ["The indices and the reflectance, at normal incidence, hold well below the gap and above the vibrations, and the polarisability is by Clausius and Mossotti's relation. A single permittivity is a mean over directions, and the single index and the reflectance follow from the mean electronic permittivity. The principal indices are listed lowest first, and the birefringence is their spread.", "Tensors have x along a and y in the plane of a and b, and a Born tensor is that of the atom at its site's listed position, with a row for each direction of the field. An element's sites are numbered in the structure's order.", "The structure's stability wasn't tested in HSE06.", "The remaining notes are on the crystal's structure and ground state.", "The gap in r²SCAN is typically 20 to 30% too narrow, by our tests."], "values": {"electronic_permittivity": 2.77, "refractive_index": 1.66, "principal_refractive_indices": [1.662, 1.662, 1.671], "birefringence": 0.01, "reflectance_below_the_gap": 0.062, "electronic_polarisability_Å3_per_formula_unit": 12.1, "electronic_permittivity_tensor": [[2.76, 0, 0], [0, 2.76, 0], [0, 0, 2.79]], "born_charges_e": [{"site": "Ca", "mean": 2.39, "tensor": [[2.32, 0.23, -0.08], [0.23, 2.32, -0.08], [0.01, 0.01, 2.55]]}, {"site": "Be", "mean": 1.94, "tensor": [[2.18, -0.03, 0], [0.03, 2.18, 0], [0, 0, 1.45]]}, {"site": "Si", "mean": 2.97, "tensor": [[2.96, 0.03, -0.01], [0.03, 2.96, -0.01], [-0.04, -0.04, 3.0]]}, {"site": "O1", "mean": -1.91, "tensor": [[-2.05, 0.7, 0], [0.7, -2.05, 0], [0, 0, -1.65]]}, {"site": "O2", "mean": -1.81, "tensor": [[-1.59, -0.1, 0], [-0.1, -1.59, 0], [0.02, 0.02, -2.24]]}, {"site": "O3", "mean": -1.78, "tensor": [[-1.66, -0.19, 0.14], [-0.27, -2.1, -0.01], [0.12, 0.03, -1.6]]}]}, "measured": ["Measured: refractive index 1.664 (gugiaite, at 589 nm, single value)."], "structure": {"cell": {"a": 7.411, "c": 4.984}, "sites": [["Ca", "4e", 0.164, 0.664, 0.4872], ["Be", "2a", 0, 0, 0], ["Si", "4e", 0.3526, 0.8526, 0.0397], ["O", "2c", 0, 0.5, 0.8338], ["O", "4e", 0.3598, 0.8598, 0.7185], ["O", "8f", 0.0863, 0.1647, 0.8185]], "relaxed_in": "r²SCAN", "starting_structure": "a measured one from the Crystallography Open Database"}, "ground_state": {"method": "r²SCAN", "program": "dft", "energy_above_hull_meV_per_atom": 0, "magnetic_order": "none"}, "run_times": {"this_property": ["HSE06 single point (24 atoms, 8 k-points): 12 s on 16 vCPUs (Intel Xeon).", "HSE06 DFPT permittivity and Born charges with their ground state (24 atoms, 8 k-points, further k-points of its own for the field's response): 46 s on 16 vCPUs (AMD EPYC).", "Together these used 15 vCPU-minutes."]}}